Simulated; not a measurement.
{"formula": "Ni3Al", "space_group": "Pm-3m", "property": "the elastic constants, and the bulk, shear and Young's moduli", "method": {"name": "small strains, starting from the crystal as relaxed in LAK", "program": "VASP 6.6.1", "run_in": "LAK", "as_run": ["VASP strained the relaxed crystal, in LAK."], "in_general": "The cell is strained slightly along each independent direction, its atoms are relaxed, and the elastic constants are read from the stresses, in the ground state's own method and magnetic order. The moduli are Hill's means for a dense polycrystal at 0 K. They say how a perfect crystal gives at first, and nothing of when it yields or breaks. Our DFT code, VASP or ABINIT gives the forces and stresses, and our own scripts fit the constants to them. Outside our DFT code they also relax the atoms, and they correct VASP's stress for its cutoff."}, "notes": ["VASP strained the relaxed crystal, in LAK."], "structure": {"cell": {"a": 3.584}, "sites": [["Ni", "3c", 0, 0.5, 0.5], ["Al", "1a", 0, 0, 0]], "relaxed_in": "LAK", "starting_structure": "a calculated one from the Materials Project"}, "values": {"bulk_modulus_in_GPa": 173, "shear_modulus_in_GPa": 90, "Young's_modulus_in_GPa": 230}, "notes_on_the_results": {"notes": ["Elastic constants in GPa (atoms relaxed under strains of about 2%): C₁₁ = 237, C₁₂ = 141, C₄₄ = 137.", "A polycrystal, by Hill's mean: bulk modulus 173 GPa, shear modulus 90.0 GPa, Young's modulus 230 GPa, Poisson's ratio 0.28."]}, "run_times": {"this_calculation": ["The learned potential PET-OMat, finite-difference Hessian to precondition DFT's relaxation, 3 runs (4 atoms): 1 to 2 s each on 4 vCPUs (AMD EPYC), summing to 5 s.", "VASP, LAK relaxation in a fixed cell for the elastic constants, 2 runs (4 atoms, 21×21×21 k-mesh, spin-polarised, 1 step): 20 to 22 min each on 32 vCPUs.", "VASP, LAK relaxation in a fixed cell for the elastic constants (4 atoms, 21×21×21 k-mesh, spin-polarised, 1 step): 4.7 min on 16 vCPUs (AMD EPYC).", "Together these used 24 vCPU-hours."]}}